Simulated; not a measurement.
{"formula": "LaCo2SiC", "space_group": "Cmcm", "property": "Bader charges", "method": {"name": "r²SCAN, with Bader's analysis of the density", "program": "our DFT code", "known_error": "In our tests on over 100 crystals, our DFT code's and VASP's mean charges of an element differed by 0.01 e in the median, and by about 0.3 e at most, in perchlorates, where our DFT code's match a calculation with all the electrons."}, "notes": ["A Bader charge is not an oxidation state: in a salt it's usually smaller, and in an alloy it also counts how the atoms share the space.", "Our own script averages the atoms' charges, and gives any maximum of the density on a bond between two like atoms of a non-metal or metalloid to those atoms.", "Electrons between the atoms, as in an electride, count as an atom's unless the density has a maximum there.", "The remaining notes are on the crystal's structure and ground state.", "r²SCAN puts the magnetic metals Cr, Fe and Co too low in energy beside many of their compounds, so one that has been made can seem unstable, most of all where that element is among its competing phases."], "caution": "The crystal's structure or ground state is in some doubt; see the notes after the results.", "structure": {"cell": {"a": 3.953, "b": 10.642, "c": 6.767}, "sites": [["La", "4c", 0, 0.4418, 0.25], ["Co", "8f", 0, 0.162, 0.0579], ["Si", "4c", 0, 0.7243, 0.25], ["C", "4a", 0, 0, 0]], "relaxed_in": "r²SCAN", "starting_structure": "a calculated one from the Alexandria database"}, "values": {"mean_charges_e": {"La": 1.6, "Co": -0.09, "Si": -0.27, "C": -1.14}, "mean_basin_volumes_Å3": {"La": 18.3, "Co": 12.7, "Si": 15.8, "C": 11.6}}, "ground_state": {"method": "r²SCAN", "program": "our DFT code", "energy_above_hull_meV_per_atom": 76, "magnetic_order": "antiferromagnetic", "kind_of_order_is_decided_in_this_method": false}, "notes_on_the_results": {"notes": ["The remaining notes are on the crystal's structure and ground state.", "The magnetic order is undecided, since the lowest states are too close to rank with confidence. DFT often gives a metal weak moments that the real one lacks, so this one's may not be real."]}, "run_times": {"this_property": ["Our DFT code, r²SCAN single point with Bader charges (20 atoms, 400 k-points, spin-polarised): 2.1 min on 16 vCPUs (Intel Xeon)."]}}